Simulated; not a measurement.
{"formula": "CaRhGeSi2", "space_group": "I4mm", "property": "Bader charges", "method": {"name": "r²SCAN, with Bader's analysis of the density", "program": "our DFT code", "known_error": "In our tests on over 100 crystals, our DFT code's and VASP's mean charges of an element differed by 0.01 e in the median, and by about 0.3 e at most, in perchlorates, where our DFT code's match a calculation with all the electrons."}, "notes": ["A Bader charge is not an oxidation state: in a salt it's usually smaller, and in an alloy it also counts how the atoms share the space.", "Our own script averages the atoms' charges, and gives any maximum of the density on a bond between two like atoms of a non-metal or metalloid to those atoms.", "Electrons between the atoms, as in an electride, count as an atom's unless the density has a maximum there."], "structure": {"cell": {"a": 4.183, "c": 10.165}, "sites": [["Ca", "2a", 0, 0, 0], ["Rh", "2a", 0, 0, 0.346], ["Ge", "2a", 0, 0, 0.587], ["Si", "4b", 0, 0.5, 0.2416]], "relaxed_in": "r²SCAN", "starting_structure": "a calculated one from the Open Quantum Materials Database"}, "values": {"mean_charges_e": {"Ca": 1.4, "Rh": -1.53, "Ge": -0.57, "Si": 0.35}, "mean_basin_volumes_Å3": {"Ca": 13.3, "Rh": 22.9, "Ge": 20.9, "Si": 15.9}}, "ground_state": {"method": "r²SCAN", "program": "our DFT code", "energy_above_hull_meV_per_atom": 73, "magnetic_order": "none"}, "run_times": {"this_property": ["Our DFT code, r²SCAN single point with Bader charges (5 atoms, 972 k-points): 13 s on 4 vCPUs (AMD EPYC)."]}}